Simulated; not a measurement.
{"formula": "K2Cu2HgBr6", "space_group": "C2/m", "property": "orbital make-up of the electronic states", "method": {"name": "r²SCAN+rVV10, with Löwdin's projections of the states", "program": "our DFT code", "known_error": "In our tests on 61 crystals, our DFT code and VASP agreed within 0.05 eV on a centre and 1 point on a share nine times in ten, but another choice of orbitals often changes a share by 10 to 60% of itself, and typically moves a centre by 0.1 eV, or by 0.3 for an early metal's d and 0.7 for a metal's p."}, "notes": ["Our DFT code projects the states on free atoms' orbitals, made orthogonal by Löwdin's method, and our own script averages over energy, so counts and shares are approximate.", "A shell's centre is the mean energy of the middle 80% of its filled states, over all its element's atoms, and its marks are the means around their 10% and 90% points. Its count includes its share of the bonds, so a formally empty shell has one too.", "Energies are from the valence-band top, and states are counted down to −12 eV, or −17 for K 3p, Hg 5d and Br 4p. A shell may have gaps between its marks, so its centre is a mean and needn't be a level. Weight in a distant band can pull a mark far out, and the centre too.", "The shares of the highest filled and the lowest empty state are means over any states that are degenerate with them. Those within 0.3 eV can differ, since a flatter band nearby can outweigh that state.", "These states are calculated without spin–orbit coupling, which would split Br 4p and Hg 5d.", "The remaining notes are on the crystal's structure and ground state.", "r²SCAN binds monovalent Cu in halides too weakly against divalent Cu and the metal, by 0.3 to 0.5 eV for each Cu atom in our tests against measurement. So it makes the real CuCl, CuBr and CuI unstable, and halides with less Cu too stable.", "r²SCAN+rVV10 puts Cu's and Ag's filled d levels too high, so such a compound's gap is typically 1 to 2 eV too narrow, and can close."], "caution": "Some of these results are doubtful; see the notes after them.", "values": {"filled_shells": {"K 3p": {"electrons_per_atom": 6.0, "centre_eV": -13.62, "lower_mark_eV": -13.7, "upper_mark_eV": -13.6}, "Cu 3d": {"electrons_per_atom": 9.8, "centre_eV": -1.25, "lower_mark_eV": -3.1, "upper_mark_eV": -0.4}, "Hg 5d": {"electrons_per_atom": 10.0, "centre_eV": -6.85, "lower_mark_eV": -7.2, "upper_mark_eV": -5.6}, "Br 4p": {"electrons_per_atom": 5.6, "centre_eV": -3.04, "lower_mark_eV": -4.8, "upper_mark_eV": -1.3}}, "shares_within_0.3_eV_of_the_valence_band_top_percent": {"Cu 3d": 62, "Br 4p": 35, "Hg 5d": 1, "the rest": 2}, "shares_within_0.3_eV_of_the_conduction_band_bottom_percent": {"Br 4p": 29, "Cu 3d": 11, "the rest": 60}, "shares_of_the_highest_filled_state_percent": {"Cu 3d": 57, "Br 4p": 40, "Hg 5d": 2, "the rest": 1}, "shares_of_the_lowest_empty_state_percent": {"Br 4p": 26, "Cu 3d": 16, "the rest": 58}}, "structure": {"cell": {"a": 13.463, "b": 7.535, "c": 7.49, "beta": 120.53}, "sites": [["K", "4i", 0.2387, 0, 0.7101], ["Cu", "4i", 0.45, 0, 0.3006], ["Hg", "2a", 0, 0, 0], ["Br", "4i", 0.2499, 0, 0.1507], ["Br", "8j", 0.0586, 0.2495, 0.3106]], "relaxed_in": "r²SCAN+rVV10", "starting_structure": "a calculated one from the Alexandria database"}, "ground_state": {"method": "r²SCAN+rVV10", "program": "our DFT code", "energy_above_hull_meV_per_atom": 60, "magnetic_order": "none"}, "notes_on_the_results": {"notes": ["The highest energy at which K 3p holds most of the states is −13.58 eV, and the next band begins 6.30 eV above that.", "The rest of the states lies in shells that aren't named, such as most elements' outer s, or in no orbital, as between the atoms. At the conduction-band bottom it is so large that the named shells are a poor description. Most metals' empty p shells aren't projected on, so their neighbours' counts and shares take in part of that weight."]}, "run_times": {"this_property": ["Our DFT code, r²SCAN+rVV10 single point with density of states (11 atoms, 5×5×5 k-mesh, 900-point k-mesh for the density of states): 69 s on 16 vCPUs (Intel Xeon)."]}}